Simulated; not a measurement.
{"formula": "Co6Ge2P", "space_group": "P-62m", "property": "optical response and colour of a metal", "method": {"name": "r²SCAN", "program": "dft", "known_error": "In our tests on 21 metals, its reflectance near 633 nm missed the measured one by 4 percentage points in the median, but by 19 to 28 in copper, TiN and AuAl₂, and in an earlier test by 38 in VN."}, "notes": ["The spectrum is that of independent particles, without local fields or spin–orbit coupling. The free electrons' damping isn't calculated, but taken as 0.1 eV. The transitions between bands are smeared by 0.1 eV, and their lifetimes, which would smooth peaks and dips, are left out.", "A reflectance is a flat surface's at normal incidence, and the colour is that of its mirror reflection in daylight. They and ε are means over polarisations. The film is free-standing and has that mean ε, and the sunlight is AM1.5G. The sphere is far smaller than the wavelength, and a value for a range is a mean over photon energy.", "These are the figures of the magnetic order that is given, and can change much with that order. The plasma energy and colour can be far off if the moments are false. Its magnetic order, with its orbitals, has less symmetry than the structure, and so adds to any difference between polarisations. Domains, or warmth, would average that part out.", "The lowest plasmon is taken as the first energy at which ε₁ rises through zero with an ε₂ under 2, or under 5 if that zero is sharp. The strongest peak of energy loss can lie far higher. Over 8 eV ε₁ often grazes zero, so the plasmon can be many eV wide, and another zero could have counted. Its energy hasn't been tested against measurement.", "The remaining notes are on the crystal's structure and ground state.", "r²SCAN puts the magnetic metals Cr, Fe and Co too low in energy beside many of their compounds, so one that has been made can seem unstable, most of all where that element is among its competing phases.", "r²SCAN can give a metal moments that are too large, or that the real one lacks, and can choose the wrong order."], "caution": "The crystal's structure or ground state is in some doubt; see the notes after the results.", "structure": {"cell": {"a": 5.932, "c": 3.383}, "sites": [["Co", "3f", 0.2434, 0, 0], ["Co", "3g", 0.6085, 0, 0.5], ["Ge", "2c", "1/3", "2/3", 0], ["P", "1b", 0, 0, 0.5]], "relaxed_in": "r²SCAN", "starting_structure": "a guess, made by putting other elements into another crystal's structure, and relaxing or resizing it with learned potentials"}, "values": {"unscreened_plasma_energy_of_free_electrons_eV": 2.35, "least_unscreened_plasma_energy_over_polarisations_eV": 1.81, "polarisation_of_plasmon_and_onset": "across c", "lowest_plasmon_eV": 20.83, "interband_onset_eV": null, "reflectance_percent": {"450 nm": 49, "550 nm": 53, "633 nm": 58, "650 nm": 58}, "permittivity_at_633_nm": {"ε1": -1.7, "ε2": 25}, "interband_ε2": {"0.5 eV": 22, "0.75 eV": 38, "1 eV": 44, "1.25 eV": 42, "1.5 eV": 37, "2 eV": 23, "3 eV": 15, "5 eV": 9.0}, "plasmonic_quality_−ε1/ε2_at_633_nm": 0.07, "colour_CIELAB": {"L*": 78, "a*": 3, "b*": 4, "C*": 5}, "sunlight_absorbed_by_an_opaque_piece_percent": 43, "daylight_through_a_10_nm_film_percent": 23, "width_of_hyperbolic_range_eV": 0.0, "absorption_of_a_small_sphere_in_water_um2_per_um3": {"400 to 700 nm": 14, "700 to 1350 nm": 3.5}, "mean_interband_ε2_from_800_to_2500_nm": 39}, "ground_state": {"method": "r²SCAN", "program": "dft", "energy_above_hull_meV_per_atom": 81, "magnetic_order": "ferromagnetic"}, "notes_on_the_results": {"notes": ["The free electrons' plasma energy is 2.35 eV (2.6 across c and 1.8 along c). The plasmon is given for light polarised across c, where the crystal conducts best. That polarisation's ε₁ first rises through zero at 0.34 eV, but with an ε₂ of 29 that is too damped to count as a plasmon. The lowest zero that is sharp, or has little loss, is the plasmon at 20.83 eV.", "Up to 8 eV, the mean ε₂ of the transitions between bands has a local peak of 45 at 1.1 eV. For light polarised across c, the ε₂ of the transitions between bands is already over 1 at 0.3 eV, the lowest energy that is looked at, so no onset is given. A clear window, in which it stays under 1 just above the plasmon, is looked for only where the plasmon lies under 5 eV.", "At 633 nm, depending on the polarisation, it reflects 60% across c and 55% along c, a contrast of 5 points.", "The absorption of a small sphere of it in water has no strong, clear peak between 0.5 and 5 eV, but rises to 47 μm² per μm³ by 5 eV. The sphere's plasmon needs ε₁ near −3.5 and a small ε₂.", "From 2.50 eV to 3.58 eV, ε₁ is negative for one polarisation and positive for another, and that is the widest of several such stretches. But to count as hyperbolic it has to be larger in size than ε₂ in both, and no such range is 0.05 eV wide. Within that stretch it comes nearest at 2.92 eV, where ε is −0.61 + 15i across c and 2.4 + 16i along c.", "The remaining notes are on the crystal's structure and ground state.", "A distortion to a lower symmetry strains the crystal by up to 0.5% and shifts atoms by up to 0.03 Å, which is averaged out in the structure that is given."]}, "run_times": {"this_property": ["r²SCAN single point with independent-particle optics (9 atoms, 960 k-points, 480-point k-mesh for the optics, 137 bands, k·p interpolation between the k-points, spin-polarised): 1.9 min on 16 vCPUs (AMD EPYC)."]}}